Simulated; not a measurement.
{"formula": "C10H8N2O7P2Sn3", "space_group": "P-1", "property": "electric field gradients and quadrupole couplings", "method": {"name": "r²SCAN+rVV10", "program": "dft", "known_error": "In our tests on 74 crystals, 83 quadrupole couplings of various elements lay typically 10% from the measured ones, and within 25% four times in five, though small ones can be far off."}, "notes": ["The gradients are for atoms at rest. Vzz is the tensor's principal value of largest size. A coupling is the size of eQVzz/h, for the isotope's tabulated quadrupole moment Q (Stone, IAEA, INDC(NDS)-0833, 2021). A site's number counts its element's sites in the structure's order.", "Spin–orbit coupling is left out, which can move the gradients at and beside Sn. In our tests it moved some heavy elements' by next to nothing, and Bi's in Bi₂Se₃ by over half.", "Our tests had no ²H, and no ¹⁴N in a molecule. Where water or a CH₃, NH₃ or NH₄ group turns, a measured coupling is an average, and can be far smaller.", "The remaining notes are on the crystal's structure and ground state.", "The gap in r²SCAN+rVV10 is typically 20 to 30% too narrow, by our tests."], "caution": "Some of these results are doubtful; see the notes after them.", "structure": {"cell": {"a": 6.977, "b": 9.885, "c": 12.613, "alpha": 104.8, "beta": 90.34, "gamma": 110.47}, "sites": [["N", "2i", 0.0273, 0.2929, 0.3637], ["N", "2i", 0.2233, 0.2874, 0.9054], ["H", "2i", 0.0587, 0.3964, 0.6466], ["H", "2i", 0.1318, 0.2989, 0.0616], ["H", "2i", 0.2036, 0.5738, 0.1115], ["H", "2i", 0.2373, 0.6715, 0.6691], ["H", "2i", 0.3056, 0.2761, 0.3979], ["H", "2i", 0.3249, 0.2977, 0.7532], ["H", "2i", 0.402, 0.5719, 0.7896], ["H", "2i", 0.5102, 0.5469, 0.4154], ["Sn", "2i", 0.1427, 0.9768, 0.6109], ["Sn", "2i", 0.1482, 0.0121, 0.8904], ["Sn", "2i", 0.3984, 0.0149, 0.2445], ["C", "2i", 0.028, 0.5345, 0.3629], ["C", "2i", 0.0718, 0.6178, 0.6493], ["C", "2i", 0.1912, 0.3633, 1.0032], ["C", "2i", 0.2315, 0.3524, 0.3866], ["C", "2i", 0.2313, 0.5163, 0.031], ["C", "2i", 0.2412, 0.5974, 0.3879], ["C", "2i", 0.2961, 0.3622, 0.8308], ["C", "2i", 0.3076, 0.5952, 0.954], ["C", "2i", 0.3444, 0.5027, 0.3975], ["C", "2i", 0.3395, 0.5151, 0.8517], ["P", "2i", 0.3645, 0.7953, 0.9855], ["P", "2i", 0.3777, 0.7979, 0.4175], ["O", "2i", 0.2506, 0.8183, 0.8925], ["O", "2i", 0.2828, 0.8484, 0.3328], ["O", "2i", 0.2886, 0.8368, 0.0983], ["O", "2i", 0.3234, 0.0212, 0.7571], ["O", "2i", 0.334, 0.8622, 0.5355], ["O", "2i", 0.4022, 0.1285, 0.014], ["O", "2i", 0.3951, 0.1778, 0.5856]], "relaxed_in": "r²SCAN+rVV10", "starting_structure": "a measured one from the Crystallography Open Database"}, "values": {"sites": {"N1": {"Vzz_1e21_V_per_m2": -8.16, "asymmetry": 0.27, "Vzz_axis": "at 59° to its shortest bond (to C)", "isotope": "14N", "quadrupole_coupling_size_MHz": 4.04, "highest_NQR_line_MHz": 3.3}, "N2": {"Vzz_1e21_V_per_m2": -7.7, "asymmetry": 0.26, "Vzz_axis": "at 59° to its shortest bond (to C)", "isotope": "14N", "quadrupole_coupling_size_MHz": 3.8, "highest_NQR_line_MHz": 3.1}, "H1": {"Vzz_1e21_V_per_m2": 2.85, "asymmetry": 0.07, "isotope": "2H", "quadrupole_coupling_size_MHz": 0.197, "highest_NQR_line_MHz": 0.151}, "H2": {"Vzz_1e21_V_per_m2": 2.77, "asymmetry": 0.09, "isotope": "2H", "quadrupole_coupling_size_MHz": 0.191, "highest_NQR_line_MHz": 0.148}, "H3": {"Vzz_1e21_V_per_m2": 2.82, "asymmetry": 0.04, "isotope": "2H", "quadrupole_coupling_size_MHz": 0.195, "highest_NQR_line_MHz": 0.148}, "H4": {"Vzz_1e21_V_per_m2": 2.82, "asymmetry": 0.08, "isotope": "2H", "quadrupole_coupling_size_MHz": 0.195, "highest_NQR_line_MHz": 0.151}, "H5": {"Vzz_1e21_V_per_m2": 2.73, "asymmetry": 0.09, "isotope": "2H", "quadrupole_coupling_size_MHz": 0.189, "highest_NQR_line_MHz": 0.146}, "H6": {"Vzz_1e21_V_per_m2": 2.68, "asymmetry": 0.08, "isotope": "2H", "quadrupole_coupling_size_MHz": 0.185, "highest_NQR_line_MHz": 0.143}, "H7": {"Vzz_1e21_V_per_m2": 2.88, "asymmetry": 0.06, "isotope": "2H", "quadrupole_coupling_size_MHz": 0.199, "highest_NQR_line_MHz": 0.152}, "H8": {"Vzz_1e21_V_per_m2": 2.86, "asymmetry": 0.04, "isotope": "2H", "quadrupole_coupling_size_MHz": 0.198, "highest_NQR_line_MHz": 0.151}, "Sn1": {"Vzz_1e21_V_per_m2": -27.6, "asymmetry": 0.23}, "Sn2": {"Vzz_1e21_V_per_m2": -25.9, "asymmetry": 0.26}, "Sn3": {"Vzz_1e21_V_per_m2": -28.7, "asymmetry": 0.16}, "C1": {"Vzz_1e21_V_per_m2": 2.9, "asymmetry": 0.03}, "C2": {"Vzz_1e21_V_per_m2": 3.15, "asymmetry": 0.66}, "C3": {"Vzz_1e21_V_per_m2": 3.03, "asymmetry": 0.7}, "C4": {"Vzz_1e21_V_per_m2": 3.16, "asymmetry": 0.65}, "C5": {"Vzz_1e21_V_per_m2": 3.12, "asymmetry": 0.07}, "C6": {"Vzz_1e21_V_per_m2": 3.74, "asymmetry": 0.02}, "C7": {"Vzz_1e21_V_per_m2": 3.02, "asymmetry": 0.77}, "C8": {"Vzz_1e21_V_per_m2": 3.59, "asymmetry": 0.04}, "C9": {"Vzz_1e21_V_per_m2": 2.93, "asymmetry": 0.03}, "C10": {"Vzz_1e21_V_per_m2": 2.81, "asymmetry": 0.11}, "P1": {"Vzz_1e21_V_per_m2": 1.21, "asymmetry": 0.89}, "P2": {"Vzz_1e21_V_per_m2": 0.97, "asymmetry": 0.79}, "O1": {"Vzz_1e21_V_per_m2": 8.25, "asymmetry": 0.27, "isotope": "17O", "quadrupole_coupling_size_MHz": 5.11, "highest_NQR_line_MHz": 1.51}, "O2": {"Vzz_1e21_V_per_m2": 9.26, "asymmetry": 0.36, "isotope": "17O", "quadrupole_coupling_size_MHz": 5.73, "highest_NQR_line_MHz": 1.68}, "O3": {"Vzz_1e21_V_per_m2": 9.57, "asymmetry": 0.33, "isotope": "17O", "quadrupole_coupling_size_MHz": 5.92, "highest_NQR_line_MHz": 1.74}, "O4": {"Vzz_1e21_V_per_m2": -8.22, "asymmetry": 0.19, "isotope": "17O", "quadrupole_coupling_size_MHz": 5.09, "highest_NQR_line_MHz": 1.52}, "O5": {"Vzz_1e21_V_per_m2": 9.39, "asymmetry": 0.34, "isotope": "17O", "quadrupole_coupling_size_MHz": 5.82, "highest_NQR_line_MHz": 1.71}, "O6": {"Vzz_1e21_V_per_m2": 9.67, "asymmetry": 0.29, "isotope": "17O", "quadrupole_coupling_size_MHz": 5.99, "highest_NQR_line_MHz": 1.77}, "O7": {"Vzz_1e21_V_per_m2": 8.53, "asymmetry": 0.38, "isotope": "17O", "quadrupole_coupling_size_MHz": 5.28, "highest_NQR_line_MHz": 1.54}}}, "ground_state": {"method": "r²SCAN+rVV10", "program": "dft", "energy_above_hull_meV_per_atom": 174, "magnetic_order": "none"}, "notes_on_the_results": {"notes": ["By Löwdin's projections, N1's p orbital along the axis of Vzz holds 1.54 electrons, and the two across it 1.17 each on average; N2's p orbital along the axis of Vzz holds 1.53 electrons, and the two across it 1.17 each on average. These counts move charge from anions to cations, so they compare only between sites with like neighbours, and to about 0.03 electron. In our tests such counts followed large changes of a gradient, but not always those of about 10%.", "Where the asymmetry is near 1, Vzz's sign and axis say little."]}, "run_times": {"this_property": ["r²SCAN+rVV10 single point with electric field gradients (64 atoms, 64 k-points): 75 s on 16 vCPUs (Intel Xeon).", "r²SCAN+rVV10 single point (64 atoms, 64 k-points): 68 s on 16 vCPUs (Intel Xeon).", "Together these used 38 vCPU-minutes."]}}